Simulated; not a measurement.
{"formula": "Cu3MoCl9", "space_group": "Cc", "property": "electric field gradients and quadrupole couplings", "method": {"name": "r²SCAN+rVV10", "program": "dft", "known_error": "In our tests on 74 crystals, none a known magnet or with a U, 83 quadrupole couplings lay typically 10% from the measured ones, but small ones can be far off, and in four salts with nearly degenerate d orbitals Fe's Mössbauer splittings were mostly 1.6 to 3 times too large."}, "notes": ["The gradients are for atoms at rest. Vzz is the tensor's principal value of largest size. A coupling is the size of eQVzz/h, for the isotope's tabulated quadrupole moment Q (Stone, IAEA, INDC(NDS)-0833, 2021). A site's number counts its element's sites in the structure's order.", "The gradients are those of the magnetic state, whose order, uneven filling of the orbitals or slight distortion can give a site a gradient or an asymmetry that the structure's symmetry forbids. Where it makes a site's atoms differ, the largest is given. An NQR line leaves out the hyperfine field of that order, which would split it.", "The remaining notes are on the crystal's structure and ground state.", "r²SCAN binds monovalent Cu in halides too weakly against divalent Cu and the metal, by 0.3 to 0.5 eV for each Cu atom in our tests against measurement. So it makes the real CuCl, CuBr and CuI unstable, and halides with less Cu too stable.", "Without a U, r²SCAN+rVV10 can turn an insulating oxide or halide with moments into a metal.", "r²SCAN+rVV10 can give a metal moments that are too large, or that the real one lacks, and can choose the wrong order."], "caution": "Some of these results are doubtful; see the notes after them.", "structure": {"cell": {"a": 15.535, "b": 8.823, "c": 12.158, "beta": 129.04}, "sites": [["Cu", "4a", 0, 0.0514, 0], ["Cu", "4a", 0.0639, 0.3453, 0.8752], ["Cu", "4a", 0.3838, 0.1485, 0.6244], ["Mo", "4a", 0.2064, 0.3286, 0.6971], ["Cl", "4a", 0.0491, 0.1798, 0.6131], ["Cl", "4a", 0.0718, 0.4777, 0.0484], ["Cl", "4a", 0.1187, 0.1178, 0.9678], ["Cl", "4a", 0.2082, 0.4213, 0.8829], ["Cl", "4a", 0.2104, 0.2426, 0.5159], ["Cl", "4a", 0.3226, 0.1379, 0.8384], ["Cl", "4a", 0.344, 0.489, 0.2667], ["Cl", "4a", 0.3994, 0.0886, 0.1745], ["Cl", "4a", 0.4802, 0.3411, 0.6494]], "relaxed_in": "r²SCAN+rVV10", "starting_structure": "a calculated one from the Alexandria database"}, "values": {"sites": {"Cu1": {"Vzz_1e21_V_per_m2": 2.6, "asymmetry": 0.66, "Vzz_axis": "at 79° to its shortest bond (to Cl)", "isotope": "63Cu", "quadrupole_coupling_size_MHz": 13.8, "highest_NQR_line_MHz": 7.38}, "Cu2": {"Vzz_1e21_V_per_m2": -5.34, "asymmetry": 0.46, "Vzz_axis": "at 74° to its shortest bond (to Cl)", "isotope": "63Cu", "quadrupole_coupling_size_MHz": 28.4, "highest_NQR_line_MHz": 14.7}, "Cu3": {"Vzz_1e21_V_per_m2": 2.95, "asymmetry": 0.62, "Vzz_axis": "towards a neighbouring Cl", "isotope": "63Cu", "quadrupole_coupling_size_MHz": 15.7, "highest_NQR_line_MHz": 8.33}, "Mo": {"Vzz_1e21_V_per_m2": -4.7, "asymmetry": 0.74, "isotope": "95Mo", "quadrupole_coupling_size_MHz": 2.5, "highest_NQR_line_MHz": 0.69}, "Cl1": {"Vzz_1e21_V_per_m2": 12.9, "asymmetry": 0.53, "isotope": "35Cl", "quadrupole_coupling_size_MHz": 25.6, "highest_NQR_line_MHz": 13.4}, "Cl2": {"Vzz_1e21_V_per_m2": 11.7, "asymmetry": 0.64, "isotope": "35Cl", "quadrupole_coupling_size_MHz": 23.2, "highest_NQR_line_MHz": 12.4}, "Cl3": {"Vzz_1e21_V_per_m2": -12.3, "asymmetry": 0.95, "isotope": "35Cl", "quadrupole_coupling_size_MHz": 24.4, "highest_NQR_line_MHz": 13.9}, "Cl4": {"Vzz_1e21_V_per_m2": -11.6, "asymmetry": 1.0, "isotope": "35Cl", "quadrupole_coupling_size_MHz": 22.9, "highest_NQR_line_MHz": 13.2}, "Cl5": {"Vzz_1e21_V_per_m2": -12.2, "asymmetry": 0.75, "isotope": "35Cl", "quadrupole_coupling_size_MHz": 24.0, "highest_NQR_line_MHz": 13.1}, "Cl6": {"Vzz_1e21_V_per_m2": 8.16, "asymmetry": 0.76, "isotope": "35Cl", "quadrupole_coupling_size_MHz": 16.1, "highest_NQR_line_MHz": 8.81}, "Cl7": {"Vzz_1e21_V_per_m2": 12.6, "asymmetry": 0.71, "isotope": "35Cl", "quadrupole_coupling_size_MHz": 24.9, "highest_NQR_line_MHz": 13.5}, "Cl8": {"Vzz_1e21_V_per_m2": -11.7, "asymmetry": 1.0, "isotope": "35Cl", "quadrupole_coupling_size_MHz": 23.1, "highest_NQR_line_MHz": 13.3}, "Cl9": {"Vzz_1e21_V_per_m2": 12.9, "asymmetry": 0.46, "isotope": "35Cl", "quadrupole_coupling_size_MHz": 25.4, "highest_NQR_line_MHz": 13.1}}}, "ground_state": {"method": "r²SCAN+rVV10", "program": "dft", "energy_above_hull_meV_per_atom": 94, "magnetic_order": "ferrimagnetic"}, "notes_on_the_results": {"notes": ["By Löwdin's projections, Cu1's d orbitals hold 9.60 electrons, and dxy + dx²−y² − (dxz + dyz)/2 − dz² is −0.01, with z along the axis of Vzz; Cu2's d orbitals hold 9.57 electrons, and dxy + dx²−y² − (dxz + dyz)/2 − dz² is −0.21, with z along the axis of Vzz; Cu3's d orbitals hold 9.59 electrons, and dxy + dx²−y² − (dxz + dyz)/2 − dz² is +0.08, with z along the axis of Vzz. These counts move charge from anions to cations, so they compare only between sites with like neighbours, and to about 0.03 electron. A positive imbalance makes Vzz more positive, but uneven p orbitals, which aren't counted, often outweigh it.", "At Mo, Cl1, Cl2, Cl3, Cl4, Cl5, Cl6, Cl7, Cl8 and Cl9, a coarser mesh of k-points may change the gradient by up to a quarter, or by 0.04 × 10²¹ V/m² where it is small.", "Where the asymmetry is near 1, Vzz's sign and axis say little."]}, "run_times": {"this_property": ["r²SCAN+rVV10 single point with electric field gradients, 2 runs (26 atoms, spin-polarised): 4.0 min (96 k-points) and 15 min (180 k-points) on 16 vCPUs (Intel Xeon).", "r²SCAN+rVV10 single point (26 atoms, 144 k-points, spin-polarised): 5.4 min on 16 vCPUs (Intel Xeon).", "Together these used 6.6 vCPU-hours."]}}